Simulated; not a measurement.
{"formula": "LiTiPdGa", "space_group": "F-43m", "property": "band gap under pressure", "method": {"name": "r²SCAN, from cells of slightly less and more volume with the shape and atoms relaxed, at 0 K", "program": "dft", "known_error": "In our tests of r²SCAN on nine mostly stiff crystals without moments, the gap's dE/d ln V was on average 1.0 eV from the measured one and its dE/dP 7 meV per GPa, though a soft crystal's error per GPa can be many times that."}, "notes": ["The remaining notes are on the crystal's structure and ground state.", "In an intermetallic compound, boride, carbide or silicide of a transition metal, the gap in r²SCAN can be too wide as well as too narrow."], "structure": {"cell": {"a": 6.092}, "sites": [["Li", "4a", 0, 0, 0], ["Ti", "4c", 0.25, 0.25, 0.25], ["Pd", "4b", 0.5, 0.5, 0.5], ["Ga", "4d", 0.75, 0.75, 0.75]], "relaxed_in": "r²SCAN", "starting_structure": "a calculated one from the Open Quantum Materials Database"}, "values": {"gap_slope_with_pressure_meV_per_GPa": 16.2, "gap_slope_with_log_volume_eV": -2.07, "least_direct_gap_slope_with_log_volume_eV": -2.13, "hydrostatic_bulk_modulus_GPa": 128}, "ground_state": {"method": "r²SCAN", "program": "dft", "energy_above_hull_meV_per_atom": 0, "band_gap_eV": 0.91, "magnetic_order": "none"}, "notes_on_the_results": {"notes": ["With 2% less and more volume (steps of 0.02 in ln V), and the shape and atoms relaxed, the pressure changes by +2.68 and −2.45 GPa, which is a bulk modulus of 128 GPa.", "The r²SCAN gap changes by +42 meV when squeezed and by −41 meV when stretched, so dE/d ln V is −2.07 eV and dE/dP is 16.2 meV per GPa.", "The least direct gap changes by +43 meV when squeezed and by −42 meV when stretched, so its dE/d ln V is −2.13 eV and its dE/dP is 16.6 meV per GPa."]}, "run_times": {"this_property": ["r²SCAN relaxation in a fixed cell, 3 runs (4 atoms, 9×9×9 k-mesh, 1 step): 6 to 9 s each on 4 vCPUs (Intel Xeon), summing to 21 s.", "r²SCAN single point with band energies, 3 runs (4 atoms, bands at 36 k-points): from 5 s (7×7×7 k-mesh) to 6 s (432 k-points) on 4 vCPUs (Intel Xeon), summing to 16 s.", "Together these used 2.5 vCPU-minutes."]}}